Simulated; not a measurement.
{"series": "Steps on N-ended TiN(111)", "what_changes": "the step's direction", "about": "These values are gathered from the members' own records, and the series may have further members that aren't given here. A pair of members is compared in the methods that have both. The methods disagree on it if two put it in opposite orders, each by more than any stated margin, and it's otherwise too close to tell if one is within that margin. Signs are counted likewise. A percentage is null where the mean size is within the margin. Agreement between methods doesn't show that they're right.", "quantities": [{"quantity": "the step's energy with the widest terraces calculated, in meV/Å", "methods_and_checks": ["Single points in VASP on PBEsol's structures, each stretched to the method's own bulk lattice, at 0 K and with no reconstruction. The slabs are about 18 Å thick, with 0.3 eV of smearing. So that the steps are alike, the A step's ending with a further row of N added to its terraces or taken from them is left out, though it can lie lower. The method missed our check against eight measured ratios of step energies, with a median error of 14% in r²SCAN+rVV10."], "members": [{"member": "the A step (close-packed, with a square microfacet)", "note": "Of the (113) face: The energy is negative in r²SCAN+rVV10, PBEsol, RPBE and LDA, by which the unreconstructed terrace may be unstable against forming steps. Of the (112) face: The energy is negative in r²SCAN+rVV10, PBEsol, RPBE and LDA, by which the unreconstructed terrace may be unstable against forming steps. Of the (335) face: The single points leave forces of up to 0.36 eV/Å in RPBE, so relaxing further in that method would change the energy more than usual. The energy is negative in r²SCAN+rVV10, PBEsol, RPBE and LDA, by which the unreconstructed terrace may be unstable against forming steps. Of the (223) face: The single points leave forces of up to 0.39 eV/Å in r²SCAN+rVV10 and 0.38 eV/Å in RPBE, so relaxing further in those methods would change the energy more than usual. The energy is negative in r²SCAN+rVV10, PBEsol, RPBE and LDA, by which the unreconstructed terrace may be unstable against forming steps. Of the (331) face: The energy is negative in r²SCAN+rVV10, PBEsol, RPBE and LDA, by which the unreconstructed terrace may be unstable against forming steps. Of the (221) face: The energy is negative in r²SCAN+rVV10, PBEsol, RPBE and LDA, by which the unreconstructed terrace may be unstable against forming steps. Of the (553) face: The single points leave forces of up to 0.36 eV/Å in r²SCAN+rVV10 and 0.36 eV/Å in RPBE, so relaxing further in those methods would change the energy more than usual. The energy is negative in r²SCAN+rVV10, PBEsol, RPBE and LDA, by which the unreconstructed terrace may be unstable against forming steps. Of the (332) face: The single points leave forces of up to 0.37 eV/Å in r²SCAN+rVV10 and 0.38 eV/Å in RPBE, so relaxing further in those methods would change the energy more than usual. The energy is negative in r²SCAN+rVV10, PBEsol, RPBE and LDA, by which the unreconstructed terrace may be unstable against forming steps. Of the (153) face: The energy is negative in r²SCAN+rVV10, PBEsol, RPBE and LDA, by which the unreconstructed terrace may be unstable against forming steps. Of the (375) face: The energy is negative in r²SCAN+rVV10, PBEsol, RPBE and LDA, by which the unreconstructed terrace may be unstable against forming steps. Of the (243) face: The single points leave forces of up to 0.36 eV/Å in RPBE, so relaxing further in that method would change the energy more than usual. The energy is negative in r²SCAN+rVV10, PBEsol, RPBE and LDA, by which the unreconstructed terrace may be unstable against forming steps. Of the (7 11 9) face: The single points leave forces of up to 0.38 eV/Å in r²SCAN+rVV10 and 0.38 eV/Å in RPBE, so relaxing further in those methods would change the energy more than usual. The energy is negative in r²SCAN+rVV10, PBEsol, RPBE and LDA, by which the unreconstructed terrace may be unstable against forming steps. The steps around some island would cost no energy in r²SCAN+rVV10, PBEsol, RPBE and LDA, so no shape is given there.", "r²SCAN+rVV10": -229.7, "PBEsol": -310.3, "RPBE": -271.8, "LDA": -322.7}, {"member": "the B step (close-packed, with a triangular microfacet)", "note": "Of the (113) face: The energy is negative in r²SCAN+rVV10, PBEsol, RPBE and LDA, by which the unreconstructed terrace may be unstable against forming steps. Of the (112) face: The energy is negative in r²SCAN+rVV10, PBEsol, RPBE and LDA, by which the unreconstructed terrace may be unstable against forming steps. Of the (335) face: The single points leave forces of up to 0.36 eV/Å in RPBE, so relaxing further in that method would change the energy more than usual. The energy is negative in r²SCAN+rVV10, PBEsol, RPBE and LDA, by which the unreconstructed terrace may be unstable against forming steps. Of the (223) face: The single points leave forces of up to 0.39 eV/Å in r²SCAN+rVV10 and 0.38 eV/Å in RPBE, so relaxing further in those methods would change the energy more than usual. The energy is negative in r²SCAN+rVV10, PBEsol, RPBE and LDA, by which the unreconstructed terrace may be unstable against forming steps. Of the (331) face: The energy is negative in r²SCAN+rVV10, PBEsol, RPBE and LDA, by which the unreconstructed terrace may be unstable against forming steps. Of the (221) face: The energy is negative in r²SCAN+rVV10, PBEsol, RPBE and LDA, by which the unreconstructed terrace may be unstable against forming steps. Of the (553) face: The single points leave forces of up to 0.36 eV/Å in r²SCAN+rVV10 and 0.36 eV/Å in RPBE, so relaxing further in those methods would change the energy more than usual. The energy is negative in r²SCAN+rVV10, PBEsol, RPBE and LDA, by which the unreconstructed terrace may be unstable against forming steps. Of the (332) face: The single points leave forces of up to 0.37 eV/Å in r²SCAN+rVV10 and 0.38 eV/Å in RPBE, so relaxing further in those methods would change the energy more than usual. The energy is negative in r²SCAN+rVV10, PBEsol, RPBE and LDA, by which the unreconstructed terrace may be unstable against forming steps. Of the (153) face: The energy is negative in r²SCAN+rVV10, PBEsol, RPBE and LDA, by which the unreconstructed terrace may be unstable against forming steps. Of the (375) face: The energy is negative in r²SCAN+rVV10, PBEsol, RPBE and LDA, by which the unreconstructed terrace may be unstable against forming steps. Of the (243) face: The single points leave forces of up to 0.36 eV/Å in RPBE, so relaxing further in that method would change the energy more than usual. The energy is negative in r²SCAN+rVV10, PBEsol, RPBE and LDA, by which the unreconstructed terrace may be unstable against forming steps. Of the (7 11 9) face: The single points leave forces of up to 0.38 eV/Å in r²SCAN+rVV10 and 0.38 eV/Å in RPBE, so relaxing further in those methods would change the energy more than usual. The energy is negative in r²SCAN+rVV10, PBEsol, RPBE and LDA, by which the unreconstructed terrace may be unstable against forming steps. The steps around some island would cost no energy in r²SCAN+rVV10, PBEsol, RPBE and LDA, so no shape is given there.", "r²SCAN+rVV10": -105.5, "PBEsol": -237.6, "RPBE": -188.0, "LDA": -255.1}, {"member": "the open step along [11-2]", "note": "Of the (113) face: The energy is negative in r²SCAN+rVV10, PBEsol, RPBE and LDA, by which the unreconstructed terrace may be unstable against forming steps. Of the (112) face: The energy is negative in r²SCAN+rVV10, PBEsol, RPBE and LDA, by which the unreconstructed terrace may be unstable against forming steps. Of the (335) face: The single points leave forces of up to 0.36 eV/Å in RPBE, so relaxing further in that method would change the energy more than usual. The energy is negative in r²SCAN+rVV10, PBEsol, RPBE and LDA, by which the unreconstructed terrace may be unstable against forming steps. Of the (223) face: The single points leave forces of up to 0.39 eV/Å in r²SCAN+rVV10 and 0.38 eV/Å in RPBE, so relaxing further in those methods would change the energy more than usual. The energy is negative in r²SCAN+rVV10, PBEsol, RPBE and LDA, by which the unreconstructed terrace may be unstable against forming steps. Of the (331) face: The energy is negative in r²SCAN+rVV10, PBEsol, RPBE and LDA, by which the unreconstructed terrace may be unstable against forming steps. Of the (221) face: The energy is negative in r²SCAN+rVV10, PBEsol, RPBE and LDA, by which the unreconstructed terrace may be unstable against forming steps. Of the (553) face: The single points leave forces of up to 0.36 eV/Å in r²SCAN+rVV10 and 0.36 eV/Å in RPBE, so relaxing further in those methods would change the energy more than usual. The energy is negative in r²SCAN+rVV10, PBEsol, RPBE and LDA, by which the unreconstructed terrace may be unstable against forming steps. Of the (332) face: The single points leave forces of up to 0.37 eV/Å in r²SCAN+rVV10 and 0.38 eV/Å in RPBE, so relaxing further in those methods would change the energy more than usual. The energy is negative in r²SCAN+rVV10, PBEsol, RPBE and LDA, by which the unreconstructed terrace may be unstable against forming steps. Of the (153) face: The energy is negative in r²SCAN+rVV10, PBEsol, RPBE and LDA, by which the unreconstructed terrace may be unstable against forming steps. Of the (375) face: The energy is negative in r²SCAN+rVV10, PBEsol, RPBE and LDA, by which the unreconstructed terrace may be unstable against forming steps. Of the (243) face: The single points leave forces of up to 0.36 eV/Å in RPBE, so relaxing further in that method would change the energy more than usual. The energy is negative in r²SCAN+rVV10, PBEsol, RPBE and LDA, by which the unreconstructed terrace may be unstable against forming steps. Of the (7 11 9) face: The single points leave forces of up to 0.38 eV/Å in r²SCAN+rVV10 and 0.38 eV/Å in RPBE, so relaxing further in those methods would change the energy more than usual. The energy is negative in r²SCAN+rVV10, PBEsol, RPBE and LDA, by which the unreconstructed terrace may be unstable against forming steps. The steps around some island would cost no energy in r²SCAN+rVV10, PBEsol, RPBE and LDA, so no shape is given there.", "r²SCAN+rVV10": -250.3, "PBEsol": -373.7, "RPBE": -323.8, "LDA": -390.7}], "agreement": {"margin": 3.0, "all methods": {"on_each_member's_sign": {"agree": 3, "disagree": 0}, "on_each_pair's_order": {"agree": 3, "disagree": 0}}, "PBEsol against r²SCAN+rVV10": {"on_each_member's_sign": {"agree": 3, "disagree": 0}, "on_each_pair's_order": {"agree": 3, "disagree": 0}, "mean_difference": -112.0, "mean_absolute_difference_as_percent_of_the_mean_size": 57.4, "mean_absolute_difference_in_changes_between_members_as_percent_of_their_mean_size": 35.6}, "RPBE against r²SCAN+rVV10": {"on_each_member's_sign": {"agree": 3, "disagree": 0}, "on_each_pair's_order": {"agree": 3, "disagree": 0}, "mean_difference": -66.0, "mean_absolute_difference_as_percent_of_the_mean_size": 33.8, "mean_absolute_difference_in_changes_between_members_as_percent_of_their_mean_size": 27.9}, "LDA against r²SCAN+rVV10": {"on_each_member's_sign": {"agree": 3, "disagree": 0}, "on_each_pair's_order": {"agree": 3, "disagree": 0}, "mean_difference": -128.0, "mean_absolute_difference_as_percent_of_the_mean_size": 65.4, "mean_absolute_difference_in_changes_between_members_as_percent_of_their_mean_size": 39.1}}}]}